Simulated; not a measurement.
{"fragment": "SiI3", "formula": "SiI3", "face": "HfSi(210)", "about": "Part of a network of reactions for the thermal atomic layer deposition of HfSi on itself. The slab was cut from the crystal at rev-vdW-DF2's lattice (a = 6.878, b = 3.778, c = 5.234 Å), and is 6.0 Å thick, with its lowest 42% of atoms held and Si outermost. In rev-vdW-DF2 it had the lowest surface energy of 39 endings of 9 low-index faces that aren't polar, each in its smallest cell, at chemical potentials midway between those of the film's equilibria with its two neighbouring solids. In rev-vdW-DF2's tests of this slab with Cl, CO and an adatom, a finer k-mesh than the energies' moved an energy of adsorption by up to 0.004 eV (0.2%), a wider cell (where the site was the same) by 0.009 eV (0.5%), and more held layers by 0.07 eV (4.1%), where the percentages are of those energies' mean size.", "method": "Plane-wave PAW DFT. rev-vdW-DF2 made the structures and vibrations, from starts that learned potentials proposed, and r²SCAN+rVV10, optB88-vdW and RPBE are single points on those structures. optB88-vdW is close kin to rev-vdW-DF2, so their agreement shows little, and RPBE has no dispersion, so it binds large fragments too weakly. A star marks what is adsorbed. Each fragment is alone in its cell on a clean face, where a film that grows is crowded and rough. Energies are electronic, with no zero-point energy unless they say so. The slab is Hf24Si24, with its lowest 20 atoms held, in a cell of 1.07 nm² by 22.5 Å, with a dipole correction. Its k-mesh is 2×2 shifted for structures and 3×3 for energies, which are extrapolated from a Gaussian smearing of 0.2 eV. Each energy had a search for lower electronic states. rev-vdW-DF2's also tested for a magnet, and the other methods have spin only where it found one. Free molecules and solids were relaxed in rev-vdW-DF2 too, in cells and meshes of their own, and each method has one cutoff for them and the slab. Atoms count as bonded within 1.22 times the sum of their covalent radii plus 0.1 Å, and hollows of different stacking aren't told apart. Wavenumbers are with the slab held still, so by the reduced mass the stretch of a bond to one of its atoms is too low, by up to about half where that atom is much the lighter.", "search": "The learned potential PET-MAD relaxed 112 starts, which were made by docking it at random sites. It then tried 64 changes to the lowest. Another learned potential relaxed 144 more starts. DFT relaxed 4 of the proposed structures.", "known_errors": ["Against 9 binding energies of H, O and small molecules on Ru, Rh and Ir, derived from measurements, the mean absolute error was 0.33 eV (29% of the mean size) in rev-vdW-DF2, 0.49 (43%) in r²SCAN+rVV10, 0.33 (29%) in optB88-vdW and 0.29 (25%) in RPBE. In rev-vdW-DF2, all of them were too strong. RPBE's error is mostly that of NH₃ and two alkanes, which it binds too weakly or not at all. In rev-vdW-DF2, 7 differences between them of over 0.2 eV (0.61 on average) were 25% off, and 100% had the right sign. So rev-vdW-DF2 missed our pass mark (0.2 eV and 25%, with differences under 50% off and 85% right in sign). Trends between faces are barely tested. No measured case had a halogen, a precursor or a large ligand, or was on Mo or a compound.", "A random 75 early fragments were searched again, about three times as hard and from another seed. In rev-vdW-DF2 that found a state over 0.1 eV lower (3% of a mean formation energy) in 6 of them, by at most 0.8 eV. The larger ones among them had had about 50 to 65 starts on PET-MAD, where later ones have 112."], "first_starts_that_became_something_else_on_PET-MAD": {"SiI2* + I*": 39, "SiI* + 2 I*": 31, "3 I* + Si*": 19}, "formation_energy_eV": {"reaction": "3 HI(g) + SiH4(g) → SiI3* + 3.5 H2(g)", "rev-vdW-DF2": -4.71, "r²SCAN+rVV10": -4.63, "optB88-vdW": -4.86, "RPBE": -3.11, "range": "1.75 eV, 40% of their mean size (0.23 eV without RPBE)", "signs": "agree"}, "in_rev-vdW-DF2": {"bonded": "I to 1 Hf (×3); Si to 1 Si", "bonds_to_the_slab_Å": {"I1–Hf(s)": [2.9], "Si2–Si(s)": [2.42], "I3–Hf(s)": [2.84], "I4–Hf(s)": [2.96]}, "own_bonds_Å": {"I1–Si2": 2.82, "Si2–I3": 3.01, "Si2–I4": 2.9}, "bader_charge_e": -0.87, "bader_charges_e": {"I1": -0.44, "Si2": 0.49, "I3": -0.46, "I4": -0.45}, "work_function_eV": {"clean": 4.4, "with_it": 4.71}, "d_band_centre_of_the_bonded_atoms_when_clean_eV": 1.36, "largest_move_of_a_slab_atom_Å": 0.19, "wavenumbers_cm-1": "20 25 27 37 43 75 89 98 110 157 172 250", "poses_and_their_eV_above_it_on_the_structures_mesh": [["I to 1 Hf (×3); Si to 1 Si", 0.0], ["I to 2 Hf (×2); Si to 1 Si; I to 1 Hf", 0.29]], "structure_Å": "I1 0.00 0.00 2.60; Si2 -1.02 -2.61 2.28; I3 -3.76 -3.81 2.57; I4 1.45 -4.13 2.44; Hf(s) 0.13 -0.03 -0.30; Si(s) -1.51 -2.28 -0.06; Hf(s) -3.86 -3.59 -0.25; Hf(s) 2.45 -4.69 -0.29"}, "doubts": ["Some of these results are doubtful; see the notes after them."], "notes_on_the_results": {"doubts": ["In DFT 2 of its 4 starts didn't stay whole, and the lowest of those became SiI2* + I*, so this minimum may be a high and short-lived one, whose energy is no guide to how strongly the face binds it."]}, "run_times": ["a search for a fragment's poses with the learned potential PET-MAD (52 atoms): 288 s on 16 vCPUs (Intel Xeon).", "relaxations with a learned potential, and not DFT (52 atoms): 21 s on one shared H100.", "rev-vdW-DF2 relaxation of a slab, 5 runs (48 to 52 atoms): 69 to 191 s each on 16 vCPUs (Intel Xeon).", "rev-vdW-DF2 single point on a slab, with a search for lower electronic states, 3 runs (48 to 52 atoms): 25 to 270 s each on 16 vCPUs (AMD EPYC, Intel Xeon).", "r²SCAN+rVV10 single point on a slab, with a search for lower electronic states, 2 runs (48 to 52 atoms): 90 to 92 s each on 16 vCPUs (AMD EPYC).", "optB88-vdW single point on a slab, with a search for lower electronic states, 2 runs (48 to 52 atoms): 50 to 75 s each on 16 vCPUs (AMD EPYC, Intel Xeon).", "RPBE single point on a slab, with a search for lower electronic states, 2 runs (48 to 52 atoms): 24 to 36 s each on 16 vCPUs (AMD EPYC).", "rev-vdW-DF2 force constants of an adsorbate by finite differences in the DFT code (52 atoms): 216 s on 16 vCPUs (AMD EPYC)."]}